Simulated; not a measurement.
{"formula": "Ni4Au", "space_group": "I4/m", "property": "magnetic ground state among collinear orders", "method": {"name": "r²SCAN", "program": "our DFT code", "known_error": "On metals of V to Ni other than oxides and halides in our tests, it told rightly whether a magnet has a net moment or is an antiferromagnet in 82 of 96, made strong magnets' net moments 14% too large on average, and gave moments to 13 of 22 that have no magnetic order. Its competing phases and elements may have used any of our builds. Put on one zero, their energies agreed within 0.13 meV per atom in nine of ten, but about one magnetic run in fifty ended in another state."}, "notes": ["The moments are spins alone, and a site's is that within a sphere whose radius is about 0.4 of its atom's shortest bond.", "The values with spin–orbit coupling rest on a further run, with no atom moved and the spins started along c. All the others leave it out.", "Moments that are too large can reverse the polarisation's sign, as they do in iron.", "In our tests r²SCAN made most magnetic metals' net moments too large, a few by over half. A weak moment can be several times too large, and even a large one may not be real."], "caution": "Some of these results are doubtful; see the notes after them.", "structure": {"cell": {"a": 5.762, "c": 3.608}, "sites": [["Ni", "8h", 0.1896, 0.4068, 0], ["Au", "2a", 0, 0, 0]], "relaxed_in": "r²SCAN", "starting_structure": "a calculated one from the Alexandria database"}, "values": {"magnetic_order": "ferromagnetic", "kind_of_order_is_decided_in_this_method": true, "net_moment_μB_per_formula_unit": 2.89, "magnetisation_T": 0.56, "site_moments_μB": {"Ni": 0.78, "Au": 0.05}, "spin_polarisation_at_fermi_level_percent": -77, "with_spin_orbit": {"sizes_of_spin_moments_μB": {"Ni": 0.77}, "net_spin_moment_μB_per_formula_unit": 2.87}, "without_it_on_the_same_k_points": {"sizes_of_spin_moments_μB": {"Ni": 0.77}, "net_spin_moment_μB_per_formula_unit": 2.86}, "list_of_orders": [{"order": "parallel spins", "energy_meV_per_magnetic_atom": 0}, {"order": "spins opposed in none of the Ni–Ni pairs at 2.43 Å, none at 2.49 Å, half at 2.64 Å and half at 3.66 Å", "energy_meV_per_magnetic_atom": 32}, {"order": "spins opposed in none of the Ni–Ni pairs at 2.43 Å, none at 2.49 Å, all at 2.64 Å and all at 3.66 Å", "energy_meV_per_magnetic_atom": 45}, {"order": "spins opposed in none of the Ni–Ni pairs at 2.43 Å, half at 2.49 Å, 1/4 at 2.64 Å and none at 3.66 Å", "energy_meV_per_magnetic_atom": 50}, {"order": "spins opposed in all of the Ni–Ni pairs at 2.43 Å, half at 2.49 Å, 1/4 at 2.64 Å and all at 3.66 Å (0.4 to 0.7 μB on Ni)", "energy_meV_per_magnetic_atom": 71}]}, "measured": ["Measured on Ni0.8Au0.2 (alloy, fcc, Fm-3m): saturation magnetisation 0.225 T (298 K, 1150 Å thick film, VSM)."], "ground_state": {"method": "r²SCAN", "program": "our DFT code", "energy_above_hull_meV_per_atom": 96}, "repeats": [{"of": "relaxation and ground state", "report": ["VASP relaxed Ni₄Au again in r²SCAN, from our DFT code's structure but with its own starting spins, with VASP's own PAW files and energies of the elements. Our DFT code's values are in brackets.", "It has space group I4/m, with a = 5.759 Å (5.762 Å), c = 3.610 Å (3.608 Å), and no atom shifted by more than 0.002 Å within the cell.", "Formation energy: 0.101 eV per atom (0.096).", "Volume: 11.97 Å³ per atom (11.98).", "Gap: 0.00 eV (0.00).", "Net moment: 2.89 μB per formula unit (2.89).", "Largest site moment: 0.78 μB (0.78).", "Magnetism: ferromagnetic, with a net moment of 2.89 μB per formula unit (μ₀M = 0.562 T). The moments within atomic spheres, whose radii are about 0.4 of each atom's shortest bond and so grow with it, are Ni 0.78, Au 0.05 μB.", "This is the lowest state found from 11 collinear starts. On the structure relaxed from parallel spins, rougher runs with fewer k-points give the states these energies in meV per Ni, by the share of Ni–Ni pairs that are opposed: parallel, 0; none at 2.44 Å, none at 2.49 Å and all at 2.64 Å, +48; none at 2.44 Å, half at 2.49 Å and half at 2.64 Å, +50; half at 2.44 Å, half at 2.49 Å and half at 2.64 Å (0.5 to 0.7 μB on Ni), +64; all at 2.44 Å, half at 2.49 Å and half at 2.64 Å (0.4 to 0.7 μB on Ni), +71. With each relaxed and with the full k-points, the best other state lies 42 meV per Ni higher. The list leaves out further states, from +79 up."], "run_times": {"this_calculation": ["VASP, r²SCAN single point, 4 runs (5 atoms, light settings): from 68 s (96 k-points, spin-polarised) to 6.9 min (720 k-points, spin-polarised) on 4 vCPUs, summing to 15 min.", "VASP, r²SCAN single point, 12 runs (spin-polarised): from 3.5 min (5 atoms, 648 k-points, light settings) to 2.7 h (10 atoms, 324 k-points, light settings) on 16 vCPUs, summing to 6.1 h.", "The learned potential PET-OMat, finite-difference Hessian to precondition DFT's relaxation, 5 runs: from 10 s (5 atoms) to 13 s (10 atoms) on 4 vCPUs, summing to 61 s.", "VASP, r²SCAN relaxation, 3 runs (spin-polarised): from 2.8 min (5 atoms, 320 k-points, 2 steps) to 15 min (10 atoms, 160 k-points, 3 steps) on 16 vCPUs, summing to 26 min.", "VASP, r²SCAN relaxation, 2 runs (spin-polarised): 25 min (10 atoms, 192 k-points, 3 steps) and 48 min (20 atoms, 96 k-points, 6 steps) on 32 vCPUs.", "VASP, r²SCAN single point with band energies (5 atoms, 768 k-points, bands at 282 k-points, spin-polarised): 9.2 min on 16 vCPUs (AMD EPYC).", "Together these used 148 vCPU-hours."]}}], "notes_on_the_results": {"notes": ["By their coarse meshes of k-points, the list's energies can be several meV off.", "The polarisation is averaged over about 0.1 eV, and is negative since it favours the minority spin.", "This is the lowest state found from 11 collinear starts. The list's distances and energies, per Ni, are from rougher runs with fewer k-points, on the structure relaxed from parallel spins. With the two compared states relaxed and with the full k-points, the best other state lies 30 meV per Ni higher. The list leaves out further states, from +79 up."]}}